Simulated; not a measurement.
{"film": "amorphous InGaZnO₄ of low density (4.75 g/cm³)", "defect": "an oxygen vacancy", "method": "Plane-wave PAW DFT in VASP 6.6.1, with the potentials In_d, Ga_d_GW, Zn, O and H, at 450 eV, in a periodic amorphous cell of about 72 metal atoms, made self-consistent at the one k-point (¼, ¼, ¼). Each run begins with a rough one in PBEsol, which in a charged cell gives a BRMIX warning, as it starts from neutral atoms. Every run is a single point at a structure that r²SCAN relaxed in our DFT code, in a cell that a learned potential had quenched. A defect's structure is a minimum from a search about one site. It needn't be the lowest there, nor its charge the stable one. The cell has one defect for about 100 O, and a uniform background cancels any charge. Its O are matched to the perfect film's by the least movement, which also names any vacant site, and a distance from the defect is from the nearest of that site and its H. The O K edge is the absorption of X-rays by one O's 1s electron, in the dipole approximation, as the mean of three polarisations. The cell is made self-consistent, without spin, with a whole 1s electron or half of one taken from that O and from the cell, in the meta-GGA r²SCAN or LAK. With that density held, the empty levels are found at four special k-points. A line's energy is its level, plus the cost in total energy of the whole hole in the same functional, plus one constant for each method, which puts crystalline ZnO's highest peak at 537.6 eV, the median of seven published spectra, which span 1.1 eV. Lines are Gaussians, 1 eV wide at half height, and there are no vibrations or excitations of a second electron. Everything is for 528 to 548 eV. The edge is where the cross-section first reaches 0.25 Mb, the mean energy is weighted by it, and a peak is a maximum that stands out by 3% of the highest. An initial-state shift is the depth of r²SCAN's 1s level with no hole, less the mean in the perfect cell. For that, the levels of the half of the atoms that lie furthest from the defect are aligned with the perfect cell's. The O is the hydroxyl's, or at a vacancy the one within 4 Å whose level the vacancy changes most, up or down. It's compared with the O at the same site of the perfect film. A film's spectrum would be the mean over all its O. In, Ga and Zn count as bonded to O within 2.65, 2.35 and 2.5 Å, and to H within 2.45, 2.2 and 2.25, and H to O within 1.3.", "film's_making": "The film is modelled by 8 cubic, periodic and stoichiometric cells of 168 atoms, with no surface and no hydrogen of their own. A learned potential cooled each from a melt, at 10 K/ps from 1,900 to 700 K, in a swollen box that it then released, which left it less dense, with wider voids. r²SCAN relaxed the cells to zero pressure, though a cube keeps a shear stress of about 1 GPa, and aged them: it put a vacancy (neutral, and +2) or a proton at each O, or a hydride beside each metal atom, relaxed, undid that and relaxed again, and kept any form that was over 0.04 eV lower with no O–O or metal–metal bond. A wider search can still find lower ones. A sputtered or ALD film isn't made so, and its structure may differ.", "known_errors": "At three sites in r²SCAN with a whole hole, a 3×3×3 mesh in place of the four k-points changed the cross-section by 1% on average, and moved the edge and peaks by at most 0.1 eV, though a faint peak can come or go. No larger cell was tried, and no second code has repeated a spectrum.", "lab_check": "Six measured peaks of crystalline β-Ga₂O₃, In₂O₃ and Mg(OH)₂ were compared with our nearest ones. On the scale that we had fixed beforehand, from the highest peaks of ZnO and MgO, r²SCAN's with a whole hole were 1.0 eV off on average, or 30% of the peaks' spacing, which misses our bar of 15%. That matched different peaks of MgO, so after seeing the spectra we set the scale here on ZnO alone. On it the miss is 0.5 eV (15%) with a whole hole in either functional, which is no fresh test. Half a hole does as well on the oxides, but gives no separate first peak in the hydroxide. The heights weren't checked, and we found no measured spectrum of a film like these or of a defect.", "series": "O K edges: oxygen vacancies in amorphous InGaZnO₄ of low density (4.75 g/cm³)", "cell": {"name": "cell 8, site 114", "atoms_with_no_defect": "In24 Ga24 Zn24 O96", "side_Å": 13.98, "film's_density_g/cm³": 4.75}, "charge": "0", "metals_about_the_vacant_site_in_the_perfect_film": "InGa2", "atoms_within_4_Å_of_the_defect_or_described_below,_by_their_numbers_in_this_cell,_xyz_in_Å": "the vacant site: 0.00 0.00 0.00; In 8: 1.48 -0.54 -0.25; Ga 27: 0.00 1.48 0.70; O 96: -0.97 -1.17 1.83; Ga 45: -1.71 -1.74 0.32; O 93: -1.81 1.66 0.46; O 109: 0.25 1.56 2.52; O 110: -0.96 -2.63 -1.07; O 152: 2.01 -1.77 1.45; O 163: 3.01 0.90 -0.15; O 103: 1.79 -2.05 -1.69; O 162: 0.95 3.10 0.19; Ga 46: 0.47 -2.11 2.46; O 80: -3.26 -0.73 0.15; Ga 39: 0.22 -2.62 -2.52; Zn 71: -3.23 0.83 1.63; Zn 58: -0.13 0.25 3.83; Ga 44: 2.72 2.69 0.33", "about_this_form": ["The film doesn't go back once this defect is undone, so its changes include a lasting rearrangement."], "O": "atom 163", "is": "the most changed O within 4 Å", "neighbours_(and_how_many_O_each_metal_has)": "Ga at 1.88 Å (4 O), In at 2.03 Å (5 O), In at 2.11 Å (3 O)", "from_the_defect_Å": 3.15, "in_the_perfect_film": "Ga at 1.90 Å (4 O), In at 2.02 Å (4 O), In at 2.07 Å (5 O)", "moved_from_there_Å": 0.09, "initial-state_shift_in_r²SCAN_eV": -0.37, "of_which_the_change_from_the_perfect_film_eV": -0.81, "absorption_in_the_perfect_film": {"cross-section_in_Mb_at_every_0.5_eV_from_528_eV": {"r²SCAN, whole hole": "0.00 0.00 0.00 0.00 0.00 0.01 0.05 0.13 0.34 0.68 0.85 0.87 0.78 0.71 0.73 0.73 0.83 0.95 0.90 0.85 0.74 0.61 0.52 0.45 0.37 0.33 0.35 0.41 0.48 0.48 0.44 0.44 0.44 0.47 0.46 0.43 0.41 0.39 0.36 0.38 0.39", "r²SCAN, half a hole": "0.00 0.00 0.00 0.00 0.00 0.01 0.05 0.14 0.31 0.53 0.74 0.86 0.85 0.77 0.71 0.73 0.84 0.96 1.05 1.16 1.07 0.88 0.73 0.58 0.47 0.43 0.48 0.55 0.57 0.52 0.51 0.52 0.54 0.56 0.54 0.52 0.47 0.43 0.44 0.45 0.43", "LAK, whole hole": "0.00 0.00 0.00 0.00 0.00 0.02 0.08 0.18 0.41 0.68 0.81 0.84 0.79 0.76 0.72 0.72 0.87 0.87 0.80 0.80 0.69 0.57 0.49 0.40 0.33 0.33 0.36 0.41 0.46 0.46 0.42 0.42 0.45 0.48 0.45 0.41 0.39 0.37 0.36 0.38 0.38"}, "peaks_in_eV_(and_Mb)": {"r²SCAN, whole hole": "533.3 (0.88), 536.5 (0.95), 542.2 (0.49), 544.7 (0.48)", "r²SCAN, half a hole": "533.7 (0.87), 537.5 (1.16), 541.8 (0.57), 544.4 (0.56)", "LAK, whole hole": "533.4 (0.84), 536.2 (0.90), 542.2 (0.47), 544.5 (0.48)"}, "edge_eV": {"r²SCAN, whole hole": 531.84, "r²SCAN, half a hole": 531.85, "LAK, whole hole": 531.7}, "mean_energy_eV": {"r²SCAN, whole hole": 538.69, "r²SCAN, half a hole": 539.01, "LAK, whole hole": 538.61}}, "absorption_with_the_defect": {"cross-section_in_Mb_at_every_0.5_eV_from_528_eV": {"r²SCAN, whole hole": "0.00 0.00 0.00 0.00 0.01 0.04 0.14 0.28 0.35 0.41 0.66 0.91 0.90 0.75 0.69 0.81 0.96 1.05 1.00 0.77 0.58 0.48 0.38 0.33 0.37 0.42 0.46 0.50 0.48 0.44 0.41 0.41 0.45 0.46 0.47 0.43 0.36 0.34 0.36 0.36 0.36", "r²SCAN, half a hole": "0.00 0.00 0.00 0.01 0.02 0.07 0.16 0.26 0.33 0.41 0.60 0.86 0.88 0.76 0.71 0.77 0.91 1.18 1.34 1.14 0.88 0.65 0.49 0.46 0.50 0.55 0.58 0.57 0.54 0.51 0.49 0.51 0.54 0.58 0.56 0.47 0.42 0.42 0.41 0.40 0.40", "LAK, whole hole": "0.00 0.00 0.00 0.00 0.01 0.07 0.18 0.28 0.34 0.46 0.73 0.91 0.86 0.71 0.73 0.84 0.90 0.98 0.93 0.71 0.55 0.43 0.35 0.33 0.37 0.42 0.46 0.48 0.45 0.41 0.39 0.42 0.45 0.45 0.43 0.39 0.35 0.36 0.36 0.35 0.36"}, "peaks_in_eV_(and_Mb)": {"r²SCAN, whole hole": "533.7 (0.94), 536.6 (1.06), 541.5 (0.50), 544.9 (0.47)", "r²SCAN, half a hole": "533.8 (0.91), 536.9 (1.34), 541.1 (0.58), 544.6 (0.58)", "LAK, whole hole": "533.6 (0.92), 536.6 (0.99), 541.5 (0.48), 544.2 (0.45)"}, "edge_eV": {"r²SCAN, whole hole": 531.37, "r²SCAN, half a hole": 531.42, "LAK, whole hole": 531.31}, "mean_energy_eV": {"r²SCAN, whole hole": 538.58, "r²SCAN, half a hole": 538.85, "LAK, whole hole": 538.5}}, "change_from_the_perfect_film_eV": {"edge": {"r²SCAN, whole hole": -0.47, "r²SCAN, half a hole": -0.42, "LAK, whole hole": -0.39}, "mean energy": {"r²SCAN, whole hole": -0.11, "r²SCAN, half a hole": -0.16, "LAK, whole hole": -0.11}}, "run_times": ["r²SCAN ground state, with core levels and field gradients, in VASP, 2 runs (167 to 168 atoms): 868 to 1,258 s each on 16 vCPUs (AMD EPYC).", "r²SCAN single point with a core hole, and its absorption at that density, in VASP, 2 runs (167 to 168 atoms): 4,098 to 4,814 s each on 16 vCPUs (AMD EPYC).", "r²SCAN single point with half a core hole, and its absorption at that density, in VASP, 2 runs (167 to 168 atoms): 2,583 to 2,850 s each on 16 vCPUs (AMD EPYC).", "LAK single point with a core hole, and its absorption at that density, in VASP, 2 runs (167 to 168 atoms): 2,856 to 3,726 s each on 16 vCPUs (AMD EPYC, Intel Xeon).", "LAK ground state, with core levels and field gradients, in VASP, 2 runs (167 to 168 atoms): 979 to 1,357 s each on 16 vCPUs (AMD EPYC)."]}